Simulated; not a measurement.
{"formula": "Mg4NiSb", "space_group": "Immm", "property": "orbital make-up of the electronic states", "method": {"name": "r²SCAN, with Löwdin's projections of the states", "program": "our DFT code", "known_error": "In our tests on 61 crystals, our DFT code and VASP agreed within 0.05 eV on a centre and 1 point on a share nine times in ten, but another choice of orbitals often changes a share by 10 to 60% of itself, and typically moves a centre by 0.1 eV, or by 0.3 for an early metal's d and 0.7 for a metal's p."}, "notes": ["Our DFT code projects the states on free atoms' orbitals, made orthogonal by Löwdin's method, and our own script averages over energy, so counts and shares are approximate.", "A shell's centre is the mean energy of the middle 80% of its filled states, over all its element's atoms, and its marks are the means around their 10% and 90% points. Its count includes its share of the bonds, so a formally empty shell has one too.", "Energies are from the Fermi level, and states are counted down to −12 eV, or −17 for Sb 5s and Sb 5p. A shell may have gaps between its marks, so its centre is a mean and needn't be a level. Weight in a distant band can pull a mark far out, and the centre too.", "Densities of states are of both spins, and are converged to about 5%, except beside narrow peaks and in dips. Those at the Fermi level are averaged over about 0.1 eV, so beside a steep edge they take in its tail.", "These states are calculated without spin–orbit coupling, which would split Sb 5p."], "caution": "Some of these results are doubtful; see the notes after them.", "values": {"filled_shells": {"Ni 3d": {"electrons_per_atom": 9.1, "centre_eV": -2.06, "lower_mark_eV": -3.0, "upper_mark_eV": -1.2}, "Sb 5s": {"electrons_per_atom": 1.9, "centre_eV": -9.99, "lower_mark_eV": -10.7, "upper_mark_eV": -5.5}, "Sb 5p": {"electrons_per_atom": 4.7, "centre_eV": -3.45, "lower_mark_eV": -5.4, "upper_mark_eV": -1.5}}, "states_at_the_fermi_level_per_eV_per_atom": 0.42, "mean_states_per_eV_per_atom_in_ranges_from_the_fermi_level": {"−1.5 to 0 eV": 0.42, "−0.3 to 0 eV": 0.35, "0 to 0.3 eV": 0.43, "0 to 1.5 eV": 0.42}, "shares_at_the_fermi_level_percent": {"Ni 3d": 17, "Sb 5p": 8, "Sb 5s": 2, "the rest": 73}, "states_at_the_fermi_level_per_eV_per_atom_of_its_element": {"Ni 3d": 0.42, "Sb 5s": 0.055, "Sb 5p": 0.19}}, "structure": {"cell": {"a": 5.231, "b": 7.006, "c": 13.614}, "sites": [["Mg", "4g", 0, 0.2856, 0], ["Mg", "4i", 0, 0, 0.1637], ["Mg", "8l", 0, 0.2619, 0.3745], ["Ni", "4e", 0.2825, 0, 0], ["Sb", "4j", 0.5, 0, 0.3155]], "relaxed_in": "r²SCAN", "starting_structure": "a calculated one from the Alexandria database"}, "ground_state": {"method": "r²SCAN", "program": "our DFT code", "energy_above_hull_meV_per_atom": 90, "magnetic_order": "none"}, "notes_on_the_results": {"notes": ["Within 1.5 eV of the Fermi level the density of states, per eV and atom and averaged over about 0.1 eV, is highest (0.89) at the lower end of that range. Within 1.5 eV of the Fermi level it is lowest (0.19) at −0.60 eV.", "The rest of the states lies in shells that aren't named, such as most elements' outer s, or in no orbital, as between the atoms. At the Fermi level it is so large that the named shells are a poor description. Most metals' empty p shells aren't projected on, so their neighbours' counts and shares take in part of that weight."]}, "run_times": {"this_property": ["Our DFT code, r²SCAN single point with density of states (12 atoms, 7×7×7 k-mesh, 14×14×14 k-mesh for the density of states): 44 s on 16 vCPUs (AMD EPYC)."]}}